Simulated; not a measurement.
{"material": "LaGa₂ on Ge(001)", "family": "metallic compounds on silicon and germanium", "design": {"semiconductor": "Ge", "face": "(001)", "contact": "LaGa2"}, "name": "LaGa₂ on Ge(001)", "semiconductor": "Ge", "semiconductor_face": "(001)", "contact": "LaGa2", "contact_structure": "relaxed from COD 8101139", "contact_space_group": "P6/mmm", "spin": "none, so any magnetic order is left out", "terminating_element": null, "segregated_element": null, "method": "Periodic cells of alternating semiconductor and contact, each with two interfaces and its own orientation of the contact, which takes the strain. The learned potential PET-MAD chose each cell's endings and arrangement. Our DFT code then relaxed all but the semiconductor's middle in r²SCAN (PAW, 480 eV). A barrier joins r²SCAN's Fermi level to the bulk's HSE06 band edges through the electrostatic potential in that middle, with spin–orbit coupling in the valence edge. It and the interface energy are means of the cell's two interfaces. The interface energy is against the bulk semiconductor and the strained contact, whose strain energy is the learned potential's, at the chemical potentials given, which are in the middle of any range that is left free, and against the pure element for any added atoms. That with no reservoir has each cell at the potentials that favour it least, of those that the two crystals allow. A relaxation has settled once its forces are under 0.12 eV/Å and the next step promises under 0.03 eV, or once they are under 0.35 eV/Å and two steps have gained under 0.03 eV.", "check_against_measurements": {"summary": "This method failed its comparison with measurements on such contacts. Against published barriers of 12 compound contacts on Si and Ge, half of them sputtered nitrides and most with one reading, it was 0.30 eV off (root mean square). The difference between two contacts was 0.36 eV off, which is worse than the 0.26 eV of predicting none, and had the right sign in only 7 of 18 pairs that differ by 0.2 eV or more. Three of the nitrides, including the worst miss, had an amorphous layer at the interface, which the calculation lacks, but it fails without them too. SiGe and interface energies are unchecked. So these values are this method's, and aren't known to be a real contact's.", "properties": {}}, "known_limit": "In the comparison with measurements, six of the seven contacts on Ge whose electron barriers were calculated under 0.35 eV measure 0.49 to 0.60 eV. So a low calculated electron barrier on Ge, or a high one for holes, is probably not a real contact's.", "notes": ["every interface is clean and at 0 K; the search lets the outer 3 to 4 Å of each crystal mix, which for a reactive metal can take up most or all of the contact, as that may be only 11 Å thick", "the search is short and can miss the lowest arrangement, and the barriers have no image lowering or band bending", "the k-mesh is shifted to leave out the zone's centre, so states at a band's very edge aren't sampled; a negative barrier means that the Fermi level lies in the band, and its size is rough", "VASP supplied the band edges' small steps from the k-mesh to the true extrema, and the spin–orbit shift"], "caution": "Some of these results are doubtful; see the notes after them.", "electron_barrier_eV": 0.32, "hole_barrier_eV": 0.33, "hse06_band_gap_eV": 0.65, "interface_energy_J_per_m2": 0.18, "interface_energy_with_no_reservoir_J_per_m2": 0.97, "values_are": "means over the cells", "cells_without_a_result": 0, "barrier_standard_error_eV": 0.15, "barrier_standard_error_is": "from the difference between a cell's two interfaces", "chemical_potentials_against_the_elements_eV": {"Ge": 0.0, "La": -1.23, "Ga": -0.62}, "cells": [{"contact_face": "(10-10)", "contact_strains_percent": [4.4, -0.1], "area_angstrom2": 80.5, "formula": "Ga24Ge79La19", "electron_barrier_eV": 0.46, "hole_barrier_eV": 0.19, "interface_energy_J_per_m2": 0.2, "rough_electron_barriers_at_the_semiconductors_upper_and_lower_faces_from_the_field_in_its_middle_eV": [0.36, 0.57], "depth_of_the_deepest_atom_whose_bonding_differs_from_the_bulks_angstrom": 4.2, "k_mesh": [4, 4, 1], "largest_force_eV_per_angstrom": 0.094, "relaxation_settled": true, "thickest_mixed_layer_angstrom": 2.5, "contact_atoms": 43, "contact_atoms_over_3.6_angstrom_from_the_semiconductors": 24, "structure_from_the_learned_potential": {"lattice_angstrom": [[4.013, 8.027, 0.0], [-8.027, 4.013, 0.0], [-4.237, -0.984, 36.224]], "species": ["Ga", "Ga", "Ga", "Ga", "Ga", "Ga", "Ga", "Ga", "La", "La", "La", "La", "Ge", "Ge", "Ge", "Ge", "Ge", "Ge", "Ge", "Ge", "Ge", "Ge", "La", "Ge", "Ge", "Ge", "Ge", "Ge", "Ge", "Ge", "Ge", "Ge", "Ge", "Ge", "Ge", "Ge", "Ge", "Ge", "Ge", "Ge", "Ge", "Ge", "Ge", "Ge", "Ge", "Ge", "Ge", "Ge", "Ge", "Ge", "Ge", "Ge", "Ge", "Ge", "Ge", "Ge", "Ge", "Ge", "Ge", "Ge", "Ge", "Ge", "Ge", "Ge", "Ge", "Ge", "Ge", "Ge", "Ge", "Ge", "Ge", "Ge", "Ge", "Ge", "Ge", "Ge", "Ge", "Ge", "Ge", "Ge", "Ge", "Ge", "Ge", "La", "La", "Ge", "Ge", "Ge", "Ge", "Ge", "Ge", "Ge", "Ge", "Ge", "La", "La", "La", "La", "Ga", "Ga", "Ga", "Ga", "Ga", "Ga", "Ga", "Ga", "La", "La", "La", "La", "Ga", "Ga", "Ga", "Ga", "Ga", "Ga", "Ga", "Ga", "La", "La", "La", "La"], "cartesian_positions_angstrom": [[-4.622, 7.034, -15.64], [1.318, 8.98, -15.612], [-0.66, 5.008, -15.606], [-2.652, 11.034, -15.567], [-1.348, 2.781, -14.543], [0.82, 6.763, -14.487], [-5.382, 4.921, -14.463], [-3.34, 8.883, -14.364], [1.493, 3.9, -13.241], [3.509, 7.934, -13.112], [-2.542, 5.912, -13.135], [-0.529, 10.005, -12.905], [-1.579, 2.914, -12.09], [0.517, 7.045, -12.046], [-5.68, 4.948, -12.01], [-3.572, 9.037, -11.841], [-0.391, 4.956, -10.984], [-4.491, 6.817, -10.753], [2.475, 6.411, -10.42], [-1.568, 9.928, -10.008], [-2.867, 2.133, -9.986], [-2.3, 5.986, -9.772], [0.346, 2.136, -9.726], [-5.724, 8.306, -8.903], [-5.924, 3.993, -8.652], [2.023, 8.12, -8.655], [-1.862, 8.023, -8.484], [-2.222, 3.984, -8.396], [0.065, 4.035, -7.242], [-3.954, 12.045, -7.169], [-3.941, 8.113, -7.162], [0.114, 7.984, -7.085], [-4.155, 3.99, -6.969], [-0.001, 9.984, -5.64], [-4.032, 6.083, -5.692], [-4.015, 10.069, -5.692], [0.018, 2.032, -5.728], [0.017, 5.972, -5.694], [2.007, 6.02, -4.257], [-2.007, 2.007, -4.257], [-2.007, 6.02, -4.257], [-2.007, 10.033, -4.257], [-6.02, 6.02, -4.257], [2.007, 8.027, -2.838], [-2.007, 4.013, -2.838], [-2.007, 8.027, -2.838], [-6.02, 4.013, -2.838], [-6.02, 8.027, -2.838], [-4.013, 8.027, -1.419], [0.0, 0.0, -1.419], [0.0, 4.013, -1.419], [0.0, 8.027, -1.419], [-4.013, 4.013, -1.419], [-4.013, 10.033, 0.0], [0.0, 2.007, 0.0], [0.0, 6.02, 0.0], [0.0, 10.033, 0.0], [-4.013, 6.02, 0.0], [-2.007, 6.02, 1.419], [-2.007, 10.033, 1.419], [-6.02, 6.02, 1.419], [2.007, 6.02, 1.419], [-2.007, 2.007, 1.419], [-2.007, 8.027, 2.838], [-6.02, 4.013, 2.838], [-6.02, 8.027, 2.838], [2.007, 8.027, 2.838], [-2.007, 4.013, 2.838], [0.0, 4.013, 4.257], [0.0, 8.027, 4.257], [-4.013, 4.013, 4.257], [-4.013, 8.027, 4.257], [0.0, 0.0, 4.257], [0.152, 5.987, 5.612], [-0.025, 10.086, 5.771], [-4.036, 5.993, 5.688], [-3.97, 10.038, 5.7], [-0.115, 2.05, 5.752], [-1.836, 5.43, 6.907], [-2.077, 2.867, 7.131], [2.108, 6.172, 7.173], [-6.185, 6.09, 7.212], [-2.076, 10.01, 7.27], [-0.185, 7.714, 8.475], [-3.832, 5.873, 8.886], [-5.891, 8.271, 8.804], [-3.485, 9.015, 9.304], [-6.504, 3.933, 8.804], [2.88, 7.959, 9.446], [-2.591, 2.315, 9.554], [-4.666, 3.815, 10.839], [-0.436, 2.032, 10.914], [-2.289, 7.628, 10.934], [1.412, 6.035, 10.764], [-3.527, 10.91, 11.879], [-5.653, 7.047, 11.944], [-1.596, 4.81, 11.987], [0.422, 8.932, 12.132], [-4.836, 4.007, 13.314], [-2.828, 8.026, 13.325], [-0.824, 1.955, 13.357], [1.282, 5.972, 13.259], [2.567, 7.8, 14.496], [-3.44, 5.821, 14.444], [0.573, 3.803, 14.45], [-1.474, 9.85, 14.508], [-2.668, 2.928, 15.724], [-6.678, 4.922, 15.708], [-0.645, 6.92, 15.711], [-4.662, 8.919, 15.723], [-3.814, 5.983, 16.922], [0.233, 3.995, 16.918], [-1.812, 10.007, 16.95], [2.226, 7.979, 16.95], [-4.552, 3.849, 18.159], [-0.504, 1.853, 18.129], [-2.542, 7.855, 18.148], [1.482, 5.847, 18.182], [0.333, 8.935, 19.346], [-3.7, 10.945, 19.382], [-1.654, 4.923, 19.337], [-5.689, 6.932, 19.405]]}, "structure_relaxed_in_r2scan": {"lattice_angstrom": [[4.013, 8.027, 0.0], [-8.027, 4.013, 0.0], [-3.97, -0.843, 36.245]], "species": ["Ga", "Ga", "Ga", "Ga", "Ga", "Ga", "Ga", "Ga", "La", "La", "La", "La", "Ge", "Ge", "Ge", "Ge", "Ge", "Ge", "Ge", "Ge", "Ge", "Ge", "La", "Ge", "Ge", "Ge", "Ge", "Ge", "Ge", "Ge", "Ge", "Ge", "Ge", "Ge", "Ge", "Ge", "Ge", "Ge", "Ge", "Ge", "Ge", "Ge", "Ge", "Ge", "Ge", "Ge", "Ge", "Ge", "Ge", "Ge", "Ge", "Ge", "Ge", "Ge", "Ge", "Ge", "Ge", "Ge", "Ge", "Ge", "Ge", "Ge", "Ge", "Ge", "Ge", "Ge", "Ge", "Ge", "Ge", "Ge", "Ge", "Ge", "Ge", "Ge", "Ge", "Ge", "Ge", "Ge", "Ge", "Ge", "Ge", "Ge", "Ge", "La", "La", "Ge", "Ge", "Ge", "Ge", "Ge", "Ge", "Ge", "Ge", "Ge", "La", "La", "La", "La", "Ga", "Ga", "Ga", "Ga", "Ga", "Ga", "Ga", "Ga", "La", "La", "La", "La", "Ga", "Ga", "Ga", "Ga", "Ga", "Ga", "Ga", "Ga", "La", "La", "La", "La"], "cartesian_positions_angstrom": [[-4.488, 6.836, -15.642], [1.504, 8.785, -15.617], [-0.509, 4.807, -15.616], [-2.497, 10.846, -15.542], [-1.692, 2.842, -14.494], [0.504, 6.807, -14.452], [-5.624, 4.937, -14.445], [-3.599, 8.867, -14.397], [1.432, 3.842, -13.16], [3.483, 7.863, -13.084], [-2.582, 5.802, -13.12], [-0.578, 9.885, -12.926], [-1.55, 2.81, -12.034], [0.448, 6.967, -11.993], [-5.689, 4.836, -11.957], [-3.563, 8.852, -11.907], [-0.45, 4.899, -10.911], [-4.519, 6.75, -10.752], [2.561, 6.528, -10.448], [-1.539, 9.94, -10.018], [-2.879, 2.115, -9.915], [-2.333, 5.971, -9.728], [0.34, 2.068, -9.666], [-5.745, 8.381, -8.989], [-5.893, 3.97, -8.628], [1.975, 8.1, -8.597], [-1.89, 8.042, -8.49], [-2.213, 3.964, -8.367], [0.068, 4.03, -7.21], [-3.956, 12.027, -7.157], [-3.985, 8.107, -7.196], [0.062, 7.986, -7.054], [-4.152, 3.979, -6.931], [-0.002, 9.982, -5.621], [-4.032, 6.086, -5.697], [-4.021, 10.046, -5.694], [0.02, 2.016, -5.721], [0.017, 5.974, -5.677], [2.007, 6.02, -4.257], [-2.007, 2.007, -4.257], [-2.007, 6.02, -4.257], [-2.007, 10.033, -4.257], [-6.02, 6.02, -4.257], [2.007, 8.027, -2.838], [-2.007, 4.013, -2.838], [-2.007, 8.027, -2.838], [-6.02, 4.013, -2.838], [-6.02, 8.027, -2.838], [-4.013, 8.027, -1.419], [0.0, 0.0, -1.419], [0.0, 4.013, -1.419], [0.0, 8.027, -1.419], [-4.013, 4.013, -1.419], [-4.013, 10.033, 0.0], [0.0, 2.007, 0.0], [0.0, 6.02, 0.0], [0.0, 10.033, 0.0], [-4.013, 6.02, 0.0], [-2.007, 6.02, 1.419], [-2.007, 10.033, 1.419], [-6.02, 6.02, 1.419], [2.007, 6.02, 1.419], [-2.007, 2.007, 1.419], [-2.007, 8.027, 2.838], [-6.02, 4.013, 2.838], [-6.02, 8.027, 2.838], [2.007, 8.027, 2.838], [-2.007, 4.013, 2.838], [0.0, 4.013, 4.257], [0.0, 8.027, 4.257], [-4.013, 4.013, 4.257], [-4.013, 8.027, 4.257], [0.0, 0.0, 4.257], [0.16, 5.984, 5.602], [-0.005, 10.082, 5.77], [-4.017, 5.992, 5.673], [-3.973, 10.037, 5.686], [-0.077, 2.052, 5.746], [-1.832, 5.461, 6.913], [-2.042, 2.885, 7.113], [2.11, 6.193, 7.143], [-6.132, 6.142, 7.185], [-2.078, 10.067, 7.254], [-0.131, 7.766, 8.428], [-3.819, 5.971, 8.894], [-5.786, 8.336, 8.798], [-3.407, 9.13, 9.308], [-6.46, 3.996, 8.814], [2.93, 8.13, 9.44], [-2.552, 2.377, 9.539], [-4.59, 3.895, 10.851], [-0.348, 2.15, 10.888], [-2.227, 7.702, 10.898], [1.451, 6.18, 10.755], [-3.468, 10.991, 11.905], [-5.55, 7.119, 11.934], [-1.506, 4.9, 11.951], [0.482, 9.042, 12.099], [-4.564, 4.0, 13.301], [-2.602, 8.061, 13.322], [-0.594, 1.988, 13.341], [1.526, 6.011, 13.237], [2.472, 7.985, 14.5], [-3.558, 6.036, 14.461], [0.441, 4.031, 14.442], [-1.579, 10.038, 14.51], [-2.55, 3.008, 15.733], [-6.55, 5.018, 15.692], [-0.537, 7.009, 15.73], [-4.552, 9.002, 15.71], [-3.501, 5.982, 16.948], [0.557, 3.987, 16.939], [-1.49, 9.993, 16.964], [2.504, 7.987, 16.962], [-4.615, 4.024, 18.153], [-0.561, 2.029, 18.127], [-2.593, 8.034, 18.166], [1.438, 6.023, 18.203], [0.468, 9.013, 19.376], [-3.552, 11.041, 19.394], [-1.517, 4.986, 19.355], [-5.539, 7.003, 19.41]]}}, {"contact_face": "(10-11)", "contact_strains_percent": [3.2, -6.6], "area_angstrom2": 96.6, "formula": "Ga32Ge106La23", "electron_barrier_eV": 0.18, "hole_barrier_eV": 0.47, "interface_energy_J_per_m2": 0.16, "rough_electron_barriers_at_the_semiconductors_upper_and_lower_faces_from_the_field_in_its_middle_eV": [-0.1, 0.46], "k_mesh": [4, 2, 1], "largest_force_eV_per_angstrom": 0.106, "relaxation_settled": true, "thickest_mixed_layer_angstrom": 3.1, "contact_atoms": 55, "contact_atoms_over_3.6_angstrom_from_the_semiconductors": 31, "structure_from_the_learned_potential": {"lattice_angstrom": [[8.027, 0.0, 0.0], [0.0, 12.04, 0.0], [1.988, -0.735, 38.909]], "species": ["Ga", "Ga", "Ga", "Ga", "La", "La", "La", "La", "Ga", "Ga", "Ga", "Ga", "Ga", "Ga", "Ga", "Ga", "La", "La", "La", "La", "Ge", "Ge", "Ge", "Ge", "Ge", "Ge", "Ge", "Ge", "Ge", "Ge", "Ge", "Ge", "La", "Ge", "Ge", "Ge", "Ge", "Ge", "Ge", "Ge", "Ge", "Ge", "Ge", "Ge", "Ge", "Ge", "Ge", "Ge", "Ge", "Ge", "Ge", "Ge", "Ge", "Ge", "Ge", "Ge", "Ge", "Ge", "Ge", "Ge", "Ge", "Ge", "Ge", "Ge", "Ge", "Ge", "Ge", "Ge", "Ge", "Ge", "Ge", "Ge", "Ge", "Ge", "Ge", "Ge", "Ge", "Ge", "Ge", "Ge", "Ge", "Ge", "Ge", "Ge", "Ge", "Ge", "Ge", "Ge", "Ge", "Ge", "Ge", "Ge", "Ge", "Ge", "Ge", "Ge", "Ge", "Ge", "Ge", "Ge", "Ge", "Ge", "Ge", "Ge", "Ge", "Ge", "Ge", "Ge", "Ge", "Ge", "Ge", "Ge", "Ge", "Ge", "Ge", "Ge", "Ge", "La", "La", "Ge", "Ge", "Ge", "Ge", "Ge", "Ge", "Ge", "Ge", "Ge", "Ge", "La", "La", "La", "La", "Ga", "Ga", "Ga", "Ga", "Ga", "Ga", "Ga", "Ga", "La", "La", "La", "La", "Ga", "Ga", "Ga", "Ga", "Ga", "Ga", "Ga", "Ga", "La", "La", "La", "La", "Ga", "Ga", "Ga", "Ga"], "cartesian_positions_angstrom": [[8.032, 7.606, -17.979], [4.019, 7.606, -17.975], [2.013, 1.592, -17.884], [6.026, 1.591, -17.888], [8.036, 10.907, -17.411], [6.028, 4.916, -17.354], [2.017, 4.919, -17.355], [4.024, 10.898, -17.392], [2.011, 8.115, -16.772], [6.026, 8.113, -16.773], [4.02, 1.87, -16.524], [8.032, 1.88, -16.527], [1.988, 10.056, -15.27], [6.057, 10.052, -15.271], [8.038, 3.94, -15.206], [4.024, 3.93, -15.208], [8.04, 7.422, -14.321], [4.025, 7.475, -14.282], [2.003, 1.226, -14.074], [6.034, 1.236, -14.072], [6.027, 4.924, -14.0], [2.025, 4.924, -13.999], [4.026, 10.8, -13.932], [8.034, 10.83, -13.818], [1.929, 9.422, -12.626], [6.124, 9.416, -12.62], [4.029, 4.193, -12.511], [8.04, 4.203, -12.501], [8.039, 1.884, -11.588], [4.024, 1.927, -11.522], [8.035, 6.43, -11.353], [4.022, 6.415, -11.338], [4.023, 10.97, -10.852], [1.981, 2.006, -10.04], [6.07, 2.007, -10.041], [1.272, 9.94, -9.982], [6.778, 9.943, -9.98], [6.036, 6.089, -9.944], [2.008, 6.087, -9.946], [6.121, 12.02, -8.576], [1.925, 12.019, -8.577], [6.027, 4.032, -8.58], [2.011, 4.031, -8.581], [1.96, 8.06, -8.5], [6.082, 8.063, -8.499], [4.021, 12.011, -7.189], [4.019, 8.101, -7.142], [4.018, 4.011, -7.144], [8.031, 4.006, -7.142], [8.036, 0.028, -7.047], [8.033, 7.988, -7.027], [4.015, 1.993, -5.721], [4.015, 6.049, -5.719], [4.015, 10.057, -5.678], [0.001, 2.044, -5.665], [0.001, 5.978, -5.658], [0.001, 10.022, -5.664], [6.02, 10.033, -4.257], [6.02, 2.007, -4.257], [6.02, 6.02, -4.257], [2.007, 10.033, -4.257], [2.007, 2.007, -4.257], [2.007, 6.02, -4.257], [6.02, 12.04, -2.838], [6.02, 4.013, -2.838], [6.02, 8.027, -2.838], [2.007, 12.04, -2.838], [2.007, 4.013, -2.838], [2.007, 8.027, -2.838], [0.0, 8.027, -1.419], [0.0, 0.0, -1.419], [0.0, 4.013, -1.419], [4.013, 8.027, -1.419], [4.013, 0.0, -1.419], [4.013, 4.013, -1.419], [0.0, 10.033, 0.0], [0.0, 2.007, 0.0], [0.0, 6.02, 0.0], [4.013, 10.033, 0.0], [4.013, 2.007, 0.0], [4.013, 6.02, 0.0], [2.007, 6.02, 1.419], [2.007, 10.033, 1.419], [2.007, 2.007, 1.419], [6.02, 6.02, 1.419], [6.02, 10.033, 1.419], [6.02, 2.007, 1.419], [2.007, 8.027, 2.838], [2.007, 12.04, 2.838], [2.007, 4.013, 2.838], [6.02, 8.027, 2.838], [6.02, 12.04, 2.838], [6.02, 4.013, 2.838], [4.013, 4.013, 4.257], [4.013, 8.027, 4.257], [4.013, 0.0, 4.257], [8.027, 4.013, 4.257], [8.027, 8.027, 4.257], [8.027, 0.0, 4.257], [4.011, 6.01, 5.76], [4.007, 10.036, 5.649], [4.012, 2.014, 5.752], [8.024, 6.061, 5.704], [8.022, 10.031, 5.637], [8.024, 1.971, 5.642], [6.022, 10.026, 7.022], [1.991, 10.027, 7.025], [6.127, 1.976, 7.173], [1.895, 1.975, 7.17], [6.063, 6.068, 7.211], [1.958, 6.067, 7.21], [1.28, 4.037, 8.526], [6.744, 4.039, 8.53], [6.112, 11.857, 8.63], [1.895, 11.86, 8.632], [6.071, 8.165, 8.609], [1.941, 8.162, 8.61], [4.007, 1.971, 9.385], [4.005, 5.796, 9.888], [4.004, 11.105, 9.939], [8.017, 11.111, 10.024], [4.005, 8.695, 10.04], [8.017, 8.587, 10.115], [6.068, 3.619, 10.863], [1.941, 3.616, 10.863], [1.947, 5.735, 12.186], [6.048, 5.73, 12.198], [3.997, 11.638, 12.355], [8.01, 11.555, 12.43], [1.98, 8.935, 12.654], [6.014, 8.935, 12.657], [8.018, 2.959, 13.056], [4.004, 2.996, 13.067], [6.002, 0.366, 13.458], [1.993, 0.36, 13.463], [8.014, 6.178, 13.563], [3.994, 6.111, 13.525], [3.999, 8.112, 14.992], [8.013, 8.134, 15.034], [1.996, 1.96, 15.324], [6.002, 1.957, 15.324], [8.018, 11.313, 15.753], [4.005, 11.315, 15.755], [1.999, 5.365, 15.825], [6.007, 5.367, 15.822], [5.995, 8.653, 16.266], [2.003, 8.652, 16.268], [8.011, 2.644, 16.419], [3.999, 2.654, 16.419], [4.0, 4.434, 18.112], [8.012, 4.431, 18.106], [6.003, 10.44, 18.046], [1.996, 10.443, 18.044], [8.017, 7.751, 18.606], [4.004, 7.749, 18.609], [1.998, 1.724, 18.74], [6.012, 1.722, 18.741], [6.008, 5.053, 19.263], [1.991, 5.052, 19.262], [8.011, 11.095, 19.222], [4.0, 11.1, 19.227]]}, "structure_relaxed_in_r2scan": {"lattice_angstrom": [[8.027, 0.0, 0.0], [0.0, 12.04, 0.0], [2.0, -0.629, 38.931]], "species": ["Ga", "Ga", "Ga", "Ga", "La", "La", "La", "La", "Ga", "Ga", "Ga", "Ga", "Ga", "Ga", "Ga", "Ga", "La", "La", "La", "La", "Ge", "Ge", "Ge", "Ge", "Ge", "Ge", "Ge", "Ge", "Ge", "Ge", "Ge", "Ge", "La", "Ge", "Ge", "Ge", "Ge", "Ge", "Ge", "Ge", "Ge", "Ge", "Ge", "Ge", "Ge", "Ge", "Ge", "Ge", "Ge", "Ge", "Ge", "Ge", "Ge", "Ge", "Ge", "Ge", "Ge", "Ge", "Ge", "Ge", "Ge", "Ge", "Ge", "Ge", "Ge", "Ge", "Ge", "Ge", "Ge", "Ge", "Ge", "Ge", "Ge", "Ge", "Ge", "Ge", "Ge", "Ge", "Ge", "Ge", "Ge", "Ge", "Ge", "Ge", "Ge", "Ge", "Ge", "Ge", "Ge", "Ge", "Ge", "Ge", "Ge", "Ge", "Ge", "Ge", "Ge", "Ge", "Ge", "Ge", "Ge", "Ge", "Ge", "Ge", "Ge", "Ge", "Ge", "Ge", "Ge", "Ge", "Ge", "Ge", "Ge", "Ge", "Ge", "Ge", "Ge", "La", "La", "Ge", "Ge", "Ge", "Ge", "Ge", "Ge", "Ge", "Ge", "Ge", "Ge", "La", "La", "La", "La", "Ga", "Ga", "Ga", "Ga", "Ga", "Ga", "Ga", "Ga", "La", "La", "La", "La", "Ga", "Ga", "Ga", "Ga", "Ga", "Ga", "Ga", "Ga", "La", "La", "La", "La", "Ga", "Ga", "Ga", "Ga"], "cartesian_positions_angstrom": [[8.028, 7.385, -17.911], [4.015, 7.39, -17.883], [2.009, 1.453, -17.893], [6.021, 1.453, -17.894], [8.028, 10.823, -17.462], [6.024, 4.801, -17.382], [2.006, 4.801, -17.381], [4.016, 10.822, -17.449], [1.998, 8.18, -16.916], [6.032, 8.175, -16.909], [4.015, 1.905, -16.652], [8.028, 1.913, -16.647], [1.966, 9.99, -15.301], [6.065, 9.993, -15.302], [8.029, 3.907, -15.232], [4.016, 3.9, -15.239], [8.028, 7.429, -14.36], [4.016, 7.463, -14.307], [1.998, 1.208, -14.175], [6.031, 1.21, -14.175], [6.019, 4.912, -14.069], [2.011, 4.913, -14.068], [4.015, 10.81, -14.052], [8.029, 10.834, -13.852], [1.968, 9.408, -12.673], [6.068, 9.406, -12.668], [4.014, 4.167, -12.499], [8.03, 4.149, -12.479], [8.029, 1.794, -11.577], [4.013, 1.887, -11.508], [8.027, 6.4, -11.379], [4.013, 6.388, -11.336], [4.013, 10.919, -10.947], [1.968, 1.998, -10.025], [6.06, 1.997, -10.027], [1.255, 9.961, -9.96], [6.776, 9.958, -9.962], [6.035, 6.068, -9.943], [1.993, 6.068, -9.942], [6.105, 12.008, -8.562], [1.922, 12.008, -8.56], [6.024, 4.027, -8.574], [2.002, 4.028, -8.573], [1.95, 8.045, -8.494], [6.077, 8.044, -8.494], [4.014, 11.999, -7.176], [4.013, 8.088, -7.141], [4.013, 4.008, -7.146], [8.026, 4.006, -7.135], [8.027, 0.034, -7.044], [8.027, 7.993, -7.024], [4.013, 1.994, -5.724], [4.013, 6.042, -5.72], [4.013, 10.043, -5.678], [-0.0, 2.043, -5.662], [-0.0, 5.984, -5.656], [-0.0, 10.029, -5.666], [6.02, 10.033, -4.257], [6.02, 2.007, -4.257], [6.02, 6.02, -4.257], [2.007, 10.033, -4.257], [2.007, 2.007, -4.257], [2.007, 6.02, -4.257], [6.02, 12.04, -2.838], [6.02, 4.013, -2.838], [6.02, 8.027, -2.838], [2.007, 12.04, -2.838], [2.007, 4.013, -2.838], [2.007, 8.027, -2.838], [0.0, 8.027, -1.419], [0.0, 0.0, -1.419], [0.0, 4.013, -1.419], [4.013, 8.027, -1.419], [4.013, 0.0, -1.419], [4.013, 4.013, -1.419], [0.0, 10.033, 0.0], [0.0, 2.007, 0.0], [0.0, 6.02, 0.0], [4.013, 10.033, 0.0], [4.013, 2.007, 0.0], [4.013, 6.02, 0.0], [2.007, 6.02, 1.419], [2.007, 10.033, 1.419], [2.007, 2.007, 1.419], [6.02, 6.02, 1.419], [6.02, 10.033, 1.419], [6.02, 2.007, 1.419], [2.007, 8.027, 2.838], [2.007, 12.04, 2.838], [2.007, 4.013, 2.838], [6.02, 8.027, 2.838], [6.02, 12.04, 2.838], [6.02, 4.013, 2.838], [4.013, 4.013, 4.257], [4.013, 8.027, 4.257], [4.013, 0.0, 4.257], [8.027, 4.013, 4.257], [8.027, 8.027, 4.257], [8.027, 0.0, 4.257], [4.012, 6.012, 5.747], [4.012, 10.035, 5.652], [4.013, 2.013, 5.722], [8.025, 6.052, 5.699], [8.025, 10.031, 5.641], [8.027, 1.975, 5.644], [6.027, 10.024, 7.029], [1.997, 10.026, 7.03], [6.107, 1.977, 7.151], [1.92, 1.98, 7.151], [6.059, 6.052, 7.201], [1.964, 6.055, 7.201], [1.297, 4.025, 8.533], [6.726, 4.022, 8.534], [6.128, 11.874, 8.614], [1.894, 11.876, 8.617], [6.084, 8.156, 8.6], [1.942, 8.158, 8.601], [4.007, 2.034, 9.409], [4.008, 5.867, 9.937], [4.012, 11.148, 9.936], [8.024, 11.108, 10.029], [4.014, 8.754, 10.009], [8.024, 8.566, 10.121], [6.051, 3.663, 10.862], [1.965, 3.664, 10.862], [1.951, 5.753, 12.21], [6.067, 5.753, 12.208], [4.009, 11.567, 12.387], [8.022, 11.483, 12.468], [1.998, 8.96, 12.704], [6.02, 8.956, 12.709], [8.023, 2.967, 13.04], [4.012, 3.026, 13.055], [6.016, 0.439, 13.381], [2.002, 0.438, 13.384], [8.022, 6.168, 13.579], [4.009, 6.131, 13.526], [4.008, 7.991, 15.126], [8.022, 7.998, 15.172], [2.006, 1.832, 15.396], [6.011, 1.84, 15.387], [8.022, 11.352, 15.744], [4.01, 11.354, 15.74], [2.009, 5.372, 15.816], [6.009, 5.371, 15.819], [6.006, 8.814, 16.17], [2.011, 8.82, 16.167], [8.022, 2.787, 16.282], [4.008, 2.785, 16.294], [4.012, 4.267, 18.253], [8.018, 4.268, 18.245], [6.013, 10.307, 18.165], [2.005, 10.31, 18.157], [8.018, 7.767, 18.609], [4.013, 7.762, 18.606], [2.001, 1.748, 18.708], [6.017, 1.741, 18.701], [6.016, 5.252, 19.117], [2.001, 5.242, 19.102], [8.022, 11.244, 19.106], [4.008, 11.255, 19.101]]}}], "notes_on_the_results": {"notes": ["at electron barriers under 0.28 eV the Fermi level is inside r²SCAN's own conduction band, whose electrons may hold the barrier up", "in all of its cells the two crystals have mixed, so the interface isn't abrupt: the barrier there is that of the mixed layer found, and not of the contact's own crystal and face, and the interface energy includes the heat of that reaction, as far as this thin cell and short search let it go", "the search could add or remove atoms at the chemical potentials given, as if from a reservoir, and the interface energy includes what that gained; had the two crystals been their only source, with pure elements left over, the same cells would give 0.97 J/m², or less if those elements reacted in turn"]}, "run_times": ["structure search with the learned potential PET-MAD, 2 runs (122 to 161 atoms): 614 to 716 s each on 16 vCPUs (AMD EPYC).", "r²SCAN relaxation in our DFT code, 2 runs (122 to 161 atoms): 203 to 373 s each on 16 vCPUs (AMD EPYC).", "r²SCAN single point in our DFT code (122 atoms): 1,667 s on 16 vCPUs (Intel Xeon).", "r²SCAN single point in our DFT code (161 atoms): 118 s on 60 vCPUs (AMD EPYC)."]}